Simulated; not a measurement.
{"formula": "C8H7BrO2Ru", "space_group": "P-1", "property": "Bader charges", "method": {"name": "r²SCAN+rVV10, with Bader's analysis of the density", "program": "our DFT code", "known_error": "In our tests on over 100 crystals, our DFT code's and VASP's mean charges of an element differed by 0.01 e in the median, and by about 0.3 e at most, in perchlorates, where our DFT code's match a calculation with all the electrons."}, "notes": ["Sites are numbered by element in the order of the structure's list, and are given only where an element's atoms differ by 0.05 e or more.", "A Bader charge is not an oxidation state: in a salt it's usually smaller, and in an alloy it also counts how the atoms share the space.", "Our own script averages the atoms' charges, and gives any maximum of the density on a bond between two like atoms of a non-metal or metalloid to those atoms.", "The remaining notes are on the crystal's structure and ground state.", "In a crystal of molecules, the gap in r²SCAN+rVV10 was typically 35 to 45% narrower than by G₀W₀ in our tests."], "structure": {"cell": {"a": 6.656, "b": 7.421, "c": 9.569, "alpha": 91.97, "beta": 94.63, "gamma": 110.07}, "sites": [["Ru", "2i", 0.0247, 0.2212, 0.224], ["H", "2i", 0.1869, 0.9099, 0.4776], ["H", "2i", 0.1434, 0.8024, 0.3036], ["H", "2i", 0.2642, 0.2777, 0.5114], ["H", "2i", 0.3392, 0.0703, 0.0943], ["H", "2i", 0.3517, 0.5779, 0.3426], ["H", "2i", 0.4068, 0.8947, 0.3898], ["H", "2i", 0.3931, 0.4462, 0.0859], ["C", "2i", 0.1008, 0.7331, 0.9458], ["C", "2i", 0.1323, 0.6621, 0.6773], ["C", "2i", 0.2522, 0.9171, 0.3763], ["C", "2i", 0.2884, 0.109, 0.3214], ["C", "2i", 0.2907, 0.2738, 0.4015], ["C", "2i", 0.3284, 0.1624, 0.1808], ["C", "2i", 0.3338, 0.4316, 0.3121], ["C", "2i", 0.3596, 0.362, 0.1765], ["O", "2i", 0.1767, 0.6982, 0.0489], ["O", "2i", 0.2077, 0.5759, 0.6099], ["Br", "2i", 0.2535, 0.1185, 0.7865]], "relaxed_in": "r²SCAN+rVV10", "starting_structure": "a measured one from the Crystallography Open Database"}, "values": {"mean_charges_e": {"Ru": 0.89, "H": 0.09, "C": 0.18, "O": -1.2, "Br": -0.53}, "charges_of_unlike_sites_e": {"H1": 0.04, "H2": 0.07, "H3": 0.13, "H4": 0.12, "H5": 0.12, "H6": 0.05, "H7": 0.11, "C1": 1.01, "C2": 1.0, "C3": -0.01, "C4": -0.08, "C5": -0.15, "C6": -0.15, "C7": -0.12, "C8": -0.11}, "mean_basin_volumes_Å3": {"Ru": 15.3, "H": 6.2, "C": 10.3, "O": 19.3, "Br": 39.2}}, "ground_state": {"method": "r²SCAN+rVV10", "program": "our DFT code", "energy_above_hull_meV_per_atom": 176, "magnetic_order": "none"}, "notes_on_the_results": {"notes": ["The remaining notes are on the crystal's structure and ground state.", "Its volume ends 9% smaller than in the measured structure from which it began. The calculation leaves out thermal and zero-point expansion."]}, "run_times": {"this_property": ["Our DFT code, r²SCAN+rVV10 single point with Bader charges (38 atoms, 100 k-points): 30 s on 16 vCPUs (AMD EPYC)."]}}